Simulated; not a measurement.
{"formula": "MoPd5Cu4", "space_group": "P4/mmm", "property": "relaxed structure and formation energy", "method": {"name": "r²SCAN", "program": "dft", "known_error": "On alloys and other crystals with few anions or none in our tests, it missed measured formation enthalpies by 0.05 eV per atom and volumes by 1.5% on average. Its competing phases and elements may have used any of our builds. Put on one zero, their energies agreed within 0.13 meV per atom in nine of ten, but about one magnetic run in fifty ended in another state."}, "notes": ["A learned potential took the relaxation's first steps, and DFT finished it. No distortion of lower symmetry was looked for, except any that an order of spins or orbitals brings, so the crystal may be unstable against one.", "The hull is built from a list of measured and predicted phases of these elements, in the same method. Most of those were relaxed by a learned potential and then loosely by DFT, which in a few left the potential's cell as it was.", "In our tests the cohesive energies of 22 transition metals missed by 0.4 eV per atom on average, and a compound carries its elements' errors in proportion.", "The states at the Fermi level are averaged over about 0.1 eV.", "A label such as Pd1 counts that element's sites, in the structure's order.", "The formation energy is relative to bcc Mo, fcc Pd (ferromagnetic in r²SCAN, unlike the real metal; the moments lower that metal by about 10 meV per Pd atom) and fcc Cu.", "Our list of phases has no other structure of this formula, so none was compared."], "values": {"formation_energy_eV_per_atom": -0.093, "energy_above_hull_meV_per_atom": 17, "cohesive_energy_eV_per_atom": 4.26, "band_gap_eV": 0.0, "states_at_fermi_level_per_eV_per_atom": 0.53, "unenhanced_sommerfeld_coefficient_mJ_per_K2_per_mol_of_atoms": 1.25, "density_g_per_cm3": 10.78, "volume_Å3_per_atom": 13.59, "magnetic_order": "none", "dimensions_of_bonding": 3, "is_polar": false, "nearest_neighbours_Å": {"Pd–Cu": 2.59, "Mo–Pd": 2.74}, "neighbours": {"Mo": "8 Pd at 2.74 Å and 4 Mo at 2.78 Å [cuboctahedron]", "Pd1": "8 Cu at 2.60 Å and 4 Pd at 2.78 Å [cuboctahedron]", "Pd2": "4 Cu at 2.64 Å, 4 Mo at 2.74 Å and 4 Pd at 2.78 Å [cuboctahedron]", "Pd3": "8 Cu (4 at 2.59 and 4 at 2.60 Å) and 4 Pd at 2.78 Å [cuboctahedron]", "Cu1": "8 Pd (4 at 2.59 and 4 at 2.64 Å) and 4 Cu at 2.78 Å [cuboctahedron]", "Cu2": "8 Pd at 2.60 Å and 4 Cu at 2.78 Å [cuboctahedron]"}, "shortest_distances_of_other_pairs_Å": {"Mo–Cu": 3.68}, "lowest_mixture_of_other_formulas": [{"formula": "PdCu", "space_group": "Pm-3m", "share_of_atoms": 0.8, "formation_energy_eV_per_atom": -0.124, "structure_is_from": "the Materials Project"}, {"formula": "MoPd2", "space_group": "Immm", "share_of_atoms": 0.15, "formation_energy_eV_per_atom": -0.079, "structure_is_from": "the Materials Project"}, {"formula": "Mo", "share_of_atoms": 0.05}], "energy_above_that_mixture_meV_per_atom": 17}, "structure": {"cell": {"a": 2.782, "c": 17.555}, "sites": [["Mo", "1a", 0, 0, 0], ["Pd", "1d", 0.5, 0.5, 0.5], ["Pd", "2h", 0.5, 0.5, 0.109], ["Pd", "2h", 0.5, 0.5, 0.3058], ["Cu", "2g", 0, 0, 0.2095], ["Cu", "2g", 0, 0, 0.403]], "relaxed_in": "r²SCAN", "before_relaxation": {"source": "a calculated one from the Alexandria database", "space_group": "P4/mmm", "cell": {"a": 2.785, "c": 18.162}, "sites": [["Mo", "1a", 0, 0, 0], ["Pd", "1d", 0.5, 0.5, 0.5], ["Pd", "2h", 0.5, 0.5, 0.1066], ["Pd", "2h", 0.5, 0.5, 0.3042], ["Cu", "2g", 0, 0, 0.2075], ["Cu", "2g", 0, 0, 0.4021]]}}, "notes_on_the_results": {"notes": ["No lower state came from starting with parallel or opposed spins."]}, "run_times": {"relaxation_and_ground_state": ["The learned potential PET-MAD, first guess at the structure, which DFT may not use (10 atoms): 12 s on 4 vCPUs (AMD EPYC).", "r²SCAN single point, 11 runs: from 11 s (10 atoms, 256 k-points, light settings) to 58 s (20 atoms, 128 k-points, spin-polarised, light settings) on 4 vCPUs (AMD EPYC), summing to 4.2 min.", "r²SCAN single point, 2 runs (20 atoms, 162 k-points, spin-polarised, light settings): 17 to 24 s each on 16 vCPUs (AMD EPYC).", "r²SCAN relaxation (10 atoms, 288 k-points, 6 steps): 32 s on 4 vCPUs (AMD EPYC).", "r²SCAN relaxation (10 atoms, 676 k-points, 6 steps): 20 s on 16 vCPUs (AMD EPYC).", "r²SCAN single point with band energies (10 atoms, 392 k-points, bands at 198 k-points): 12 s on 16 vCPUs (AMD EPYC).", "Together these used 39 vCPU-minutes."]}}